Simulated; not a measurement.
{"formula": "Rb3Sb2I6Cl3", "space_group": "P-3m1", "property": "electric field gradients and quadrupole couplings", "method": {"name": "r²SCAN+rVV10", "program": "dft", "known_error": "In our tests on 74 crystals, 83 quadrupole couplings of various elements lay typically 10% from the measured ones, and within 25% four times in five, though small ones can be far off."}, "notes": ["The gradients are for atoms at rest. Vzz is the tensor's principal value of largest size. A coupling is the size of eQVzz/h, for the isotope's tabulated quadrupole moment Q (Stone, IAEA, INDC(NDS)-0833, 2021). A site's number counts its element's sites in the structure's order.", "Spin–orbit coupling is left out, which can move the gradients at and beside Sb and I. In our tests it moved some heavy elements' by next to nothing, and Bi's in Bi₂Se₃ by over half.", "The remaining notes are on the crystal's structure and ground state.", "The gap of a halide in r²SCAN+rVV10 is typically 25 to 35% too narrow, by our tests.", "With spin–orbit coupling a gap in r²SCAN+rVV10 is usually too narrow, so it needn't be nearer the real one than the gap without."], "values": {"sites": {"Rb1": {"Vzz_1e21_V_per_m2": -1.71, "asymmetry": 0.0, "isotope": "87Rb", "quadrupole_coupling_size_MHz": 5.5, "highest_NQR_line_MHz": 2.75}, "Rb2": {"Vzz_1e21_V_per_m2": 0.5, "asymmetry": 0.0, "isotope": "87Rb", "quadrupole_coupling_size_MHz": 1.61, "highest_NQR_line_MHz": 0.803}, "Sb": {"Vzz_1e21_V_per_m2": -4.74, "asymmetry": 0.0, "isotope": "121Sb", "quadrupole_coupling_size_MHz": 62.3, "highest_NQR_line_MHz": 18.7}, "I": {"Vzz_1e21_V_per_m2": 51.3, "asymmetry": 0.02, "isotope": "127I", "quadrupole_coupling_size_MHz": 854, "highest_NQR_line_MHz": 256}, "Cl": {"Vzz_1e21_V_per_m2": 11.3, "asymmetry": 0.09, "Vzz_axis": "towards a neighbouring Sb", "isotope": "35Cl", "quadrupole_coupling_size_MHz": 22.3, "highest_NQR_line_MHz": 11.2}}}, "structure": {"cell": {"a": 8.098, "c": 9.818}, "sites": [["Rb", "1a", 0, 0, 0], ["Rb", "2d", "1/3", "2/3", 0.2792], ["Sb", "2d", "1/3", "2/3", 0.8332], ["I", "6i", 0.1634, 0.8366, 0.6736], ["Cl", "3e", 0.5, 0, 0]], "relaxed_in": "r²SCAN+rVV10", "starting_structure": "a calculated one, made by putting other elements into a structure from the Materials Project or the Crystallography Open Database and relaxing it with the learned potential PET-OMat"}, "ground_state": {"method": "r²SCAN+rVV10", "program": "dft", "energy_above_hull_meV_per_atom": 36, "magnetic_order": "none"}, "notes_on_the_results": {"notes": ["Among the atoms of Cl, Vzz lies along 3 different directions.", "By Löwdin's projections, Cl's p orbital along the axis of Vzz holds 1.69 electrons, and the two across it 1.95 each on average. These counts move charge from anions to cations, so they compare only between sites with like neighbours, and to about 0.03 electron. In our tests such counts followed large changes of a gradient, but not always those of about 10%."]}, "run_times": {"this_property": ["r²SCAN+rVV10 single point with electric field gradients (14 atoms, 100 k-points): 37 s on 4 vCPUs (Intel Xeon).", "r²SCAN+rVV10 single point (14 atoms, 100 k-points): 55 s on 4 vCPUs (Intel Xeon).", "Together these used 6.1 vCPU-minutes."]}}